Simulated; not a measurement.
{"formula": "Ca2Au9Sn", "space_group": "R-3m", "property": "Mössbauer parameters", "of": {"nucleus": "197Au"}, "method": {"name": "r²SCAN", "program": "dft", "known_error": "Those of linear gold(I) were 11 to 38% too small, and those of square-planar gold(III) up to 1.9 mm/s off, most of all where the measured one is near zero."}, "notes": ["Spin–orbit coupling is left out, which can move the gradients at and beside Au and Sn. In our tests it moved some heavy elements' by next to nothing, and Bi's in Bi₂Se₃ by over half."], "values": {"sites": {"Au1": {"isomer_shift_mm_per_s": null, "quadrupole_splitting_mm_per_s": -3.08, "Vzz_1e21_V_per_m2": -29.0, "asymmetry": 0, "Vzz_axis": "along c"}, "Au2": {"isomer_shift_mm_per_s": null, "quadrupole_splitting_mm_per_s": -1.83, "Vzz_1e21_V_per_m2": -17.3, "asymmetry": 0, "Vzz_axis": "along c"}, "Au3": {"isomer_shift_mm_per_s": null, "quadrupole_splitting_mm_per_s": -2.71, "Vzz_1e21_V_per_m2": -23.3, "asymmetry": 0.77, "Vzz_axis": "at 32° to its shortest bond (to Au)"}}}, "structure": {"cell": {"a": 5.618, "c": 27.42}, "sites": [["Ca", "6c", 0, 0, 0.364], ["Au", "3a", 0, 0, 0], ["Au", "6c", 0, 0, 0.1669], ["Au", "18h", 0.164, 0.836, 0.7475], ["Sn", "3b", 0, 0, 0.5]], "relaxed_in": "r²SCAN", "starting_structure": "a calculated one from the Alexandria database"}, "ground_state": {"method": "r²SCAN", "program": "dft", "energy_above_hull_meV_per_atom": 101, "magnetic_order": "none"}, "notes_on_the_results": {"notes": ["The parameters are for atoms at rest. Velocities are for the γ ray of 77.3 keV. The splitting has the sign of eQVzz, for the ground level's tabulated quadrupole moment Q of +547 mb (Stone, IAEA, INDC(NDS)-0833, 2021). A site's number counts its element's sites in the structure's order.", "At Au1 the isomer shift comes out as +2.14 mm/s.", "At Au2 the isomer shift comes out as +0.49 mm/s.", "At Au3 the isomer shift comes out as +1.80 mm/s.", "By Löwdin's projections in the DFT code, Au1's d orbitals hold 9.72 electrons, and dxy + dx²−y² − (dxz + dyz)/2 − dz² is +0.03, with z along the axis of Vzz; Au2's d orbitals hold 9.76 electrons, and dxy + dx²−y² − (dxz + dyz)/2 − dz² is 0.00, with z along the axis of Vzz; Au3's d orbitals hold 9.72 electrons, and dxy + dx²−y² − (dxz + dyz)/2 − dz² is +0.02, with z along the axis of Vzz. These counts move charge from anions to cations, so they compare only between sites with like neighbours, and to about 0.03 electron. A positive imbalance makes Vzz more positive, but uneven p orbitals, which aren't counted, often outweigh it.", "The isomer shift is against a source in Pt, from the density at the nucleus by a straight line that is fitted to the measured shifts of 12 sites. It misses those by nearly a fifth of their range, so the shift isn't given as a value."]}, "run_times": {"this_property": ["r²SCAN single point with electric field gradients (12 atoms, 864 k-points): 3.0 min on 4 vCPUs (Intel Xeon).", "r²SCAN single point with electric field gradients on a coarser k-mesh as a check (12 atoms, 392 k-points): 28 s on 4 vCPUs (Intel Xeon).", "r²SCAN single point (12 atoms, 392 k-points): 60 s on 4 vCPUs (Intel Xeon).", "Together these used 18 vCPU-minutes."]}}